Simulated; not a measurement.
{"formula": "Sr3Y3MgSe8", "space_group": "R-3m", "property": "Bader charges", "method": {"name": "r²SCAN+rVV10, with Bader's analysis of the density", "program": "our DFT code", "known_error": "In our tests on over 100 crystals, our DFT code's and VASP's mean charges of an element differed by 0.01 e in the median, and by about 0.3 e at most, in perchlorates, where our DFT code's match a calculation with all the electrons."}, "notes": ["A Bader charge is not an oxidation state: in a salt it's usually smaller, and in an alloy it also counts how the atoms share the space.", "Our own script averages the atoms' charges, and gives any maximum of the density on a bond between two like atoms of a non-metal or metalloid to those atoms.", "Electrons between the atoms, as in an electride, count as an atom's unless the density has a maximum there."], "structure": {"cell": {"a": 8.249, "c": 21.142}, "sites": [["Sr", "9d", 0.5, 0, 0.5], ["Y", "9e", 0.5, 0, 0], ["Mg", "3a", 0, 0, 0], ["Se", "6c", 0, 0, 0.2563], ["Se", "18h", 0.1638, 0.8362, 0.074]], "relaxed_in": "r²SCAN+rVV10", "starting_structure": "a calculated one from the Alexandria database"}, "values": {"mean_charges_e": {"Sr": 1.46, "Y": 1.91, "Mg": 1.69, "Se": -1.48}, "mean_basin_volumes_Å3": {"Sr": 19.1, "Y": 15.5, "Mg": 6.4, "Se": 37.9}}, "ground_state": {"method": "r²SCAN+rVV10", "program": "our DFT code", "energy_above_hull_meV_per_atom": 48, "magnetic_order": "none"}, "notes_on_the_results": {"notes": ["The remaining notes are on the crystal's structure and ground state.", "The ground state's Fermi level lies about 0.5 eV above a gap of about 1.7 eV, with 1 electron between them for every 15 atoms."]}, "run_times": {"this_property": ["Our DFT code, r²SCAN+rVV10 single point with Bader charges (15 atoms, 6×6×6 k-mesh): 34 s on 16 vCPUs (Intel Xeon)."]}}